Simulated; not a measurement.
{"formula": "FeCo2Al8", "space_group": "Immm", "property": "magnetic ground state among collinear orders", "method": {"name": "r²SCAN", "program": "dft", "known_error": "On metals of V to Ni other than oxides and halides in our tests, it told rightly whether a magnet has a net moment or is an antiferromagnet in 82 of 96, made strong magnets' net moments 14% too large on average, and gave moments to 13 of 22 that have no magnetic order. Its competing phases and elements may have used one too. Put on one zero, their energies agreed within 0.13 meV per atom in nine of ten, but about one magnetic run in fifty ended in another state."}, "notes": ["The moments are spins alone, and a site's is that within a sphere whose radius is about 0.4 of its atom's shortest bond.", "r²SCAN puts the magnetic metals Cr, Fe and Co too low in energy beside many of their compounds, so one that has been made can seem unstable, most of all where that element is among its competing phases.", "r²SCAN can give a metal moments that are too large, or that the real one lacks, and can choose the wrong order."], "caution": "Some of these results are doubtful; see the notes after them.", "values": {"magnetic_order": "antiferromagnetic", "kind_of_order_is_decided_in_this_method": true, "net_moment_μB_per_formula_unit": 0.0, "site_moments_μB": {"Fe": [1.73, -1.73], "Co": [0.05, -0.05]}, "list_of_orders": [{"order": "the ground state's order (spins opposed in all of the Fe–Fe pairs at 3.94 Å, half at 6.70 Å and none at 7.07 Å)", "energy_meV_per_magnetic_atom": -63}, {"order": "spins opposed in all of the Fe–Fe pairs at 3.94 Å, half at 6.70 Å and all at 7.07 Å", "energy_meV_per_magnetic_atom": -43}, {"order": "spins opposed in none of the Fe–Fe pairs at 3.94 Å, half at 6.70 Å and all at 7.07 Å", "energy_meV_per_magnetic_atom": -8.4}, {"order": "parallel spins", "energy_meV_per_magnetic_atom": 0}]}, "structure": {"cell": {"a": 3.939, "b": 7.107, "c": 10.679}, "sites": [["Fe", "2a", 0, 0, 0], ["Co", "4i", 0, 0, 0.2987], ["Al", "4h", 0, 0.18, 0.5], ["Al", "4j", 0.5, 0, 0.14], ["Al", "8l", 0, 0.2819, 0.1614]], "relaxed_in": "r²SCAN", "starting_structure": "a calculated one from the Alexandria database"}, "ground_state": {"method": "r²SCAN", "program": "dft", "energy_above_hull_meV_per_atom": 61}, "notes_on_the_results": {"notes": ["By their coarse meshes of k-points, the list's energies can be several meV off.", "Spins are opposed in all of the Fe–Fe pairs at 3.94 Å. The spins form alternating (101) layers, 3.7 Å apart.", "This is the lowest state found from ten collinear starts. The list's distances and energies, per Fe, are from rougher runs with fewer k-points, on the structure relaxed from parallel spins. With the two compared states relaxed and with the full k-points, this state lies 69 meV per Fe below parallel spins. The list leaves out further states, from +1.1 up."]}}